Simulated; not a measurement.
{"formula": "MgVF6", "space_group": "C2", "property": "effective masses", "method": {"name": "r²SCAN+U without spin–orbit coupling or phonons, as the bare bands' conductivity masses, averaged over each edge's carriers at 300 K", "program": "The DFT code and BoltzTraP2 26.3.1"}, "notes": ["A carrier's mass is the harmonic mean over directions.", "The distance to the next band is the least at one k-point, among the states within 0.1 eV of the edge.", "A density-of-states mass is that of one band with both spins which would hold as many carriers.", "The moments are held in their order, which a real crystal may have lost at 300 K. Another order, even of nearly the same energy, can halve or double a heavy mass.", "Values are capped at 50 mₑ. A heavier mass is only rough, and the interpolation's noise can make it far too light.", "These masses can depend strongly on the U, and with the same U two codes differed by a quarter in one of our tests. Real carriers in such a crystal may hop as small polarons, which are left out.", "Coordinates of k are in the reciprocal axes of the conventional cell.", "The remaining notes are on the crystal's structure and ground state.", "In our tests on five chlorides and bromides, the gap in r²SCAN with a U was up to 1.5 eV too narrow. We have tested no fluoride, whose gap may be several eV too narrow.", "r²SCAN+U can choose the wrong magnetic order, or give one to a crystal that really has none.", "A U can give moments to a compound with one d electron that really has none, as it does the metal SrVO₃, and VO₂, whose ions really pair.", "With a U, an order of the d orbitals can distort a crystal far more than it really does."], "caution": "Some of these results are doubtful; see the notes after them.", "structure": {"cell": {"a": 4.869, "b": 8.257, "c": 4.569, "beta": 90.59}, "sites": [["Mg", "2a", 0, 0, 0], ["V", "2b", 0, 0.663, 0.5], ["F", "4c", 0.1393, 0.825, 0.2638], ["F", "4c", 0.1682, 0.5179, 0.2581], ["F", "4c", 0.1887, 0.1583, 0.258]], "relaxed_in": "r²SCAN+U (U = 1 eV on V)", "starting_structure": "a calculated one from the Alexandria database"}, "values": {"electron_mass_mₑ": 16, "electron_masses_by_direction_mₑ": {"along c": 6.3, "along a": 47, "along b": "over 50"}, "electron_density_of_states_mass_mₑ": 15, "effective_density_of_conduction_states_at_300_K_per_cm3": 1.4e+21, "conduction_bottom_at": "near k = (0, 0.74, 0)", "distance_to_the_next_conduction_band_of_its_spin_eV": 0.01, "distance_to_the_conduction_bottom_of_the_other_spin_eV": 0.75, "hole_mass_mₑ": 9.6, "hole_masses_by_direction_mₑ": {"at 10° from [101]": 5.7, "at 7° from [10−1]": 8.2, "along b": "over 50"}, "hole_density_of_states_mass_mₑ": 6.3, "effective_density_of_valence_states_at_300_K_per_cm3": 4e+20, "valence_top_at": "zone-boundary point k = (0, 1, 0)", "distance_to_the_next_valence_band_of_its_spin_eV": 2.55, "distance_to_the_valence_top_of_the_other_spin_eV": 2.62}, "ground_state": {"method": "r²SCAN+U", "program": "dft", "energy_above_hull_meV_per_atom": 19, "magnetic_order": "ferromagnetic", "kind_of_order_is_decided_in_this_method": false}, "notes_on_the_results": {"notes": ["The conduction band comes within 0.02 eV of its bottom at the zone-boundary point k = (0, 1, 0) too.", "Electrons, whose edge lies at a point near k = (0, 0.74, 0): 6.32 mₑ along c, 46.8 along a and 110 along b, with a harmonic mean of 15.9. Their band comes within 0.02 eV of that edge at the zone-boundary point k = (0, 1, 0), where the gap counts as direct. Their density-of-states mass, that of one band with both spins which would hold as many carriers as all their valleys do, is 14.6 mₑ. At the edge's own wavevector, the next band of its spin lies 0.09 eV higher. Among the states within 0.1 eV of the edge, that vertical distance falls to about 0.01 eV. The other spin's edge lies about 0.75 eV higher.", "Holes, whose edge lies at the zone-boundary point k = (0, 1, 0): 5.71 mₑ at 10° from [101], 8.25 at 7° from [10−1] and 61 along b, with a harmonic mean of 9.59. Their density-of-states mass, that of one band with both spins which would hold as many carriers as all their valleys do, is 6.30 mₑ. At the edge's own wavevector, the next band of its spin lies 2.67 eV lower. Among the states within 0.1 eV of the edge, that vertical distance falls to about 2.55 eV. The other spin's edge lies about 2.62 eV lower.", "The gap of these bands, 1.33 eV, is well under HSE06's, 3.23, but HSE06 can overstate the gaps of such compounds, so either may be the nearer.", "The remaining notes are on the crystal's structure and ground state.", "The crystal's relaxation began in space group P312 with 8 atoms in the primitive cell, and didn't keep that symmetry.", "The crystal lies 19 meV per atom above another structure of this formula, one from the Materials Project in space group P-1.", "The magnetic order is undecided, since the lowest states are too close to rank with confidence.", "The gap depends on the order: in r²SCAN+U and on the same k-points, another state, with opposed spins and no net moment, has a gap that is 0.13 eV wider."], "on_the_method": {"known_error": "We have no test on magnets or on bands as narrow as its electrons' and holes', whose masses depend strongly on the functional and the U, and whose real carriers often hop as small polarons."}}, "run_times": {"this_property": ["r²SCAN+U single point with band energies, 4 runs (8 atoms, 384 k-points, spin-polarised): from 10 s (bands at 174 k-points) to 23 s (bands at 320 k-points) on 16 vCPUs, summing to 73 s.", "r²SCAN+U single point with band energies (8 atoms, 384 k-points, bands at 1 k-point, spin-polarised): 28 s on 4 vCPUs (Intel Xeon).", "BoltzTraP2, band interpolation and Boltzmann transport (8 atoms, 3 bands, 436 irreducible k-points): 9 s on 4 vCPUs (AMD EPYC).", "Together these used 22 vCPU-minutes."]}}